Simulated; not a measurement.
{"material": "Pnma Ir₂Si(100) on Fm-3m Pd(100)", "family": "joints between two conductors", "design": {"substrate": "Pd", "film": "Ir2Si", "fit": 1}, "method": "One abrupt interface between two stoichiometric slabs in vacuum, at 0 K, with the film strained to the substrate. Indices are on the axes of each space group's standard setting. Each crystal was relaxed beforehand in r²SCAN+rVV10 in VASP. The learned potential PET-MAD ranked its faces and endings, and with D3 chose the arrangement, and but for magnetic metals and some other magnets set the film's thinning and inner displacements and each slab's far face, which DFT holds as they are. r²SCAN+rVV10 in our DFT code (PAW, 480 eV, dipole correction) relaxed up to 6 Å on each side of the interface, and the same atoms of each slab alone, for up to three pairs of endings. The values are those of the pair with the highest work of separation less the cost of its two cuts, which is the potential's less what the bare slabs gain in DFT.", "check_against_measurements": {"summary": "The works were compared with published values for 30 pairs. The 6 pairs of solid elements, whose values rest on estimated surface energies, were 0.27 J/m² off (root mean square), but the 24 of a metal on a carbide, nitride or boride, mostly measured as liquid drops and then raised by 28% (the median by which the solid metals' calculated surface energies exceed their liquids' measured surface tensions), were 1.3 J/m² too high on average, and their differences hardly beat predicting none (1.15 against 1.26 J/m²). The work functions of 41 faces, nearly all of elements, were 0.31 eV off, and 0.11 eV too low on average. Works between other compounds, and the distance, are unchecked. About a fifth of the library was added after this comparison: most of its magnets, ordered alloys and semimetals, every crystal of over 24 atoms, and those with Pr, Nd or a noble gas.", "properties": {"work of separation": {"bar": "missed, with an error in a change of 1.18 J/m², against a bar of 0.45 and 1.44 for predicting no change", "least_change_taken_as_resolved": "1.45 J/m²"}, "contact potential": {"bar": "missed, with an error in a change of 0.41 eV, against a bar of 0.30 and 0.82 for predicting no change", "least_change_taken_as_resolved": "0.45 eV"}}}, "warnings": ["Nothing tests how far the two crystals would react in time, or whether this interface could be grown. Other faces, endings or oxygen contents can give very different values."], "substrate": {"formula": "Pd", "space_group": "Fm-3m", "lattice_lengths_A": [3.897, 3.897, 3.897], "face": "(100)", "cells_in_the_ending": 1, "outer_planes_before_relaxing": "Pd, Pd at 1.9 Å", "bare_work_function_eV": 5.19}, "film": {"formula": "Ir2Si", "space_group": "Pnma", "lattice_lengths_A": [5.265, 3.976, 7.646], "face": "(100)", "cells_in_the_ending": 1, "outer_planes_before_relaxing": "Ir₂, IrSi at 1.1 Å, IrSi at 1.8 Å, Ir₂ at 2.8 Å", "on_the_relaxed_bare_face": "each element's outermost atom lies at a depth of 0.0 Å for Ir and 0.6 Å for Si", "note": "The lattice lengths are the unstrained crystal's, and the bare levels the strained film's.", "bare_work_function_eV": 4.54}, "fit": "1 cell of Ir₂Si(100) on 4 of Pd(100), with [010] along [001], in 30.4 Å² and 54 atoms; the film is strained by +1.9% and −2.0% in the plane and +0.1% along its normal", "values": {"work_of_separation_J_per_m2": 4.26, "shortest_distance_across_A": 2.42, "contact_potential_eV": -0.65}, "standard_errors": {"work_of_separation_J_per_m2": 0.08, "contact_potential_eV": 0.16, "shortest_distance_across_A": 0.01}, "definitions": {"work_of_separation_J_per_m2": "The energy to part the interface into two relaxed slabs, with the film still strained.", "shortest_distance_across_A": "The shortest distance between an atom of the substrate and one of the film.", "contact_potential_eV": "The film's work function less the substrate's, on the bare faces that join.", "standard_errors": "Rough allowances for tied endings, a field in a slab, charge in r²SCAN's bands or a semimetal's gap on the k-mesh. They aren't statistical, and leave out the method's own error."}, "search": ["the learned potential PET-MAD, with D3's dispersion, relaxed 30 placings of 3 pairs of endings, and has a work of separation of 4.32 J/m² for this one", "Ir₂Si ends, before relaxing and in one cell of its face, in Ir₂, IrSi at 1.1 Å, IrSi at 1.8 Å, Ir₂ at 2.8 Å"], "other_endings": ["in the same DFT with Ir₂Si ending in Ir, IrSi at 1.1 Å, IrSi at 1.8 Å, Ir₂ at 2.8 Å (the cut goes through a plane of Ir₂, and leaves it partly filled, with Ir), which ranks 0.20 J/m² behind: contact potential −0.33 eV and work of separation 4.12 J/m², with a bare work function of 4.86 eV for Ir₂Si and Si–Pd nearest across (its joined cell's furthest atom, of Pd, moved 1.24 Å; less sure, for a rearranged joined cell)", "in the same DFT with Ir₂Si ending in Ir, IrSi at 0.8 Å, IrSi at 1.5 Å, Ir₂ at 2.5 Å (the cut goes through a plane of Ir₂, and leaves it partly filled, with Ir), which ranks 0.23 J/m² behind: contact potential −0.39 eV and work of separation 4.11 J/m², with a bare work function of 4.80 eV for Ir₂Si and Si–Pd nearest across (its joined cell's furthest atom, of Si, moved 1.26 Å; less sure, for a rearranged joined cell)", "another pair of endings ties with the first, in this ranking or in the potential's alone, so its values could have come first"], "bonding": "shortest distance across 2.42 Å (Ir–Pd, the film's atom first); contacts within 1.17 times their covalent radii and 0.7 Å of both atoms' shortest: Ir–Pd 26.3 per nm² at 2.42–2.80 Å, Si–Pd 6.6 per nm² at 2.61–2.83 Å", "structure": {"cell_A": [[2.756, 2.756, 0.0], [-5.512, 5.512, 0.0], [0.0, 0.0, 38.4]], "symbols": "Pd Pd Pd Pd Pd Pd Pd Pd Pd Pd Pd Pd Pd Pd Pd Pd Pd Pd Pd Pd Pd Pd Pd Pd Ir Si Si Ir Ir Ir Ir Si Si Ir Ir Ir Ir Si Si Ir Ir Ir Ir Si Si Ir Ir Ir Ir Si Si Ir Ir Ir", "substrate_atoms": 24, "positions_from_the_learned_potential_A": [[-1.38, 4.13, 7.48], [-2.75, 2.76, 9.4], [-1.38, 4.13, 11.33], [-2.74, 2.74, 13.27], [-1.34, 4.1, 15.14], [-2.82, 2.83, 16.92], [-4.13, 4.13, 7.48], [-2.75, 5.51, 9.4], [-4.13, 4.13, 11.33], [-2.76, 5.52, 13.25], [-4.17, 4.18, 15.14], [-2.66, 5.42, 17.17], [-4.13, 6.89, 7.48], [-5.51, 5.51, 9.4], [-4.13, 6.89, 11.33], [-0.01, 0.02, 13.26], [1.38, 1.38, 15.28], [-2.68, 8.19, 17.25], [-1.38, 1.38, 7.48], [0.0, 2.76, 9.4], [-1.38, 1.38, 11.33], [0.02, 2.74, 13.27], [-1.32, 1.33, 15.27], [0.02, 2.73, 17.35], [-0.45, 0.46, 30.92], [-4.26, 4.26, 30.88], [-0.14, 2.9, 30.63], [-1.93, 4.69, 30.28], [-3.75, 6.51, 29.45], [-2.06, 2.07, 29.36], [-3.95, 3.95, 28.44], [-0.37, 0.37, 28.48], [-1.6, 4.35, 27.92], [0.16, 2.6, 27.7], [-3.33, 6.09, 26.86], [0.31, 5.2, 26.67], [-0.44, 0.44, 25.94], [-4.15, 4.15, 25.71], [-0.02, 2.78, 25.27], [-1.82, 4.58, 25.05], [-3.85, 6.59, 24.28], [-1.95, 1.95, 24.09], [-1.23, 6.73, 23.32], [2.55, 2.96, 23.02], [-1.79, 4.55, 22.46], [0.16, 2.59, 22.44], [-3.43, 6.18, 21.66], [0.29, 5.22, 21.54], [2.31, 3.2, 20.7], [-1.58, 7.09, 19.5], [-0.04, 2.79, 20.0], [-1.96, 4.71, 19.89], [-3.93, 6.68, 19.06], [0.75, 4.76, 19.03]], "relaxed_positions_A": [[-1.38, 4.13, 7.48], [-2.75, 2.76, 9.4], [-1.38, 4.13, 11.33], [-2.73, 2.73, 13.28], [-1.32, 4.08, 15.13], [-2.8, 2.8, 16.9], [-4.13, 4.13, 7.48], [-2.75, 5.51, 9.4], [-4.13, 4.13, 11.33], [-2.76, 5.52, 13.26], [-4.16, 4.17, 15.16], [-2.63, 5.39, 17.21], [-4.13, 6.89, 7.48], [-5.51, 5.51, 9.4], [-4.13, 6.89, 11.33], [-0.0, 0.01, 13.26], [1.39, 1.36, 15.31], [-2.64, 8.16, 17.27], [-1.38, 1.38, 7.48], [0.0, 2.76, 9.4], [-1.38, 1.38, 11.33], [0.04, 2.72, 13.26], [-1.3, 1.3, 15.29], [0.04, 2.72, 17.4], [-0.53, 0.54, 30.96], [-4.34, 4.35, 30.91], [-0.22, 2.98, 30.67], [-2.01, 4.77, 30.31], [-3.83, 6.6, 29.49], [-2.14, 2.15, 29.4], [-4.03, 4.04, 28.47], [-0.45, 0.45, 28.51], [-1.68, 4.44, 27.96], [0.08, 2.68, 27.73], [-3.41, 6.18, 26.9], [0.23, 5.28, 26.71], [-0.52, 0.53, 25.97], [-4.23, 4.24, 25.75], [-0.1, 2.86, 25.31], [-1.9, 4.66, 25.08], [-3.92, 6.67, 24.32], [-2.01, 2.02, 24.1], [-1.32, 6.83, 23.37], [2.45, 3.06, 23.09], [-1.81, 4.56, 22.59], [0.07, 2.68, 22.41], [-3.43, 6.18, 21.69], [0.19, 5.32, 21.54], [2.3, 3.21, 20.75], [-1.62, 7.14, 19.7], [-0.06, 2.81, 20.01], [-1.98, 4.74, 19.85], [-3.95, 6.7, 19.09], [0.73, 4.78, 19.06]], "largest_force_eV_per_A": 0.057}, "run_times": ["structure search with the learned potential PET-MAD and D3 (54 atoms): 244 s on 16 vCPUs (AMD EPYC).", "r²SCAN+rVV10 relaxation of a slab in our DFT code, 7 runs (24 to 54 atoms): 14 to 134 s each on 16 vCPUs (AMD EPYC, Intel Xeon).", "r²SCAN+rVV10 single point of a slab in our DFT code, 7 runs (24 to 54 atoms): 22 to 208 s each on 16 vCPUs (Intel Xeon)."]}